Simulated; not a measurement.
{"formula": "Au8In2Bi", "space_group": "P-1", "property": "Mössbauer parameters", "of": {"nucleus": "197Au"}, "method": {"name": "r²SCAN", "program": "dft", "known_error": "Those of linear gold(I) were 11 to 38% too small, and those of square-planar gold(III) up to 1.9 mm/s off, most of all where the measured one is near zero."}, "notes": ["Spin–orbit coupling is left out, which can move the gradients at and beside Au, In and Bi. In our tests it moved some heavy elements' by next to nothing, and Bi's in Bi₂Se₃ by over half.", "Where the asymmetry is near 1, the signs and Vzz's axis say little.", "The remaining notes are on the crystal's structure and ground state.", "The crystal's structure is within 0.1 Å of space group C2/m."], "values": {"sites": {"Au1": {"isomer_shift_mm_per_s": null, "quadrupole_splitting_mm_per_s": -1.16, "Vzz_1e21_V_per_m2": -9.62, "asymmetry": 0.94, "Vzz_axis": "at 30° to its shortest bond (to Au)"}, "Au2": {"isomer_shift_mm_per_s": null, "quadrupole_splitting_mm_per_s": -1.45, "Vzz_1e21_V_per_m2": -13.2, "asymmetry": 0.43, "Vzz_axis": "at 29° to its shortest bond (to Au)"}, "Au3": {"isomer_shift_mm_per_s": null, "quadrupole_splitting_mm_per_s": -1.41, "Vzz_1e21_V_per_m2": -13.0, "asymmetry": 0.38, "Vzz_axis": "at 29° to its shortest bond (to Au)"}, "Au4": {"isomer_shift_mm_per_s": null, "quadrupole_splitting_mm_per_s": 1.31, "Vzz_1e21_V_per_m2": 11.8, "asymmetry": 0.53, "Vzz_axis": "at 90° to its shortest bond (to Au)"}}}, "structure": {"cell": {"a": 5.545, "b": 5.681, "c": 7.851, "alpha": 68.7, "beta": 78.45, "gamma": 89.99}, "sites": [["Au", "2i", 0.2712, 0.8352, 0.3296], ["Au", "2i", 0.2745, 0.4239, 0.6651], ["Au", "2i", 0.2721, 0.9186, 0.6626], ["Au", "2i", 0.5002, 0.2585, 0.0005], ["In", "2i", 0.1868, 0.3424, 0.3164], ["Bi", "1a", 0, 0, 0]], "relaxed_in": "r²SCAN", "starting_structure": "a calculated one from the Alexandria database"}, "ground_state": {"method": "r²SCAN", "program": "dft", "energy_above_hull_meV_per_atom": 46, "magnetic_order": "none"}, "notes_on_the_results": {"notes": ["The parameters are for atoms at rest. Velocities are for the γ ray of 77.3 keV. The splitting has the sign of eQVzz, for the ground level's tabulated quadrupole moment Q of +547 mb (Stone, IAEA, INDC(NDS)-0833, 2021). A site's number counts its element's sites in the structure's order.", "At Au1 the isomer shift comes out as +0.73 mm/s.", "At Au2 the isomer shift comes out as +1.12 mm/s.", "At Au3 the isomer shift comes out as +1.13 mm/s.", "At Au4 the isomer shift comes out as +0.90 mm/s.", "By Löwdin's projections in the DFT code, Au2's d orbitals hold 9.73 electrons, and dxy + dx²−y² − (dxz + dyz)/2 − dz² is +0.02, with z along the axis of Vzz; Au3's d orbitals hold 9.73 electrons, and dxy + dx²−y² − (dxz + dyz)/2 − dz² is +0.02, with z along the axis of Vzz; Au4's d orbitals hold 9.73 electrons, and dxy + dx²−y² − (dxz + dyz)/2 − dz² is −0.03, with z along the axis of Vzz. These counts move charge from anions to cations, so they compare only between sites with like neighbours, and to about 0.03 electron. A positive imbalance makes Vzz more positive, but uneven p orbitals, which aren't counted, often outweigh it.", "The isomer shift is against a source in Pt, from the density at the nucleus by a straight line that is fitted to the measured shifts of 12 sites. It misses those by nearly a fifth of their range, so the shift isn't given as a value."]}, "run_times": {"this_property": ["r²SCAN single point with electric field gradients (11 atoms, 960 k-points): 95 s on 16 vCPUs (Intel Xeon).", "r²SCAN single point with electric field gradients on a coarser k-mesh as a check (11 atoms, 420 k-points): 50 s on 16 vCPUs (Intel Xeon).", "r²SCAN single point (11 atoms, 420 k-points): 30 s on 16 vCPUs (AMD EPYC).", "Together these used 47 vCPU-minutes."]}}